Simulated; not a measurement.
{"material": "In on AlGaN₂(0001)", "family": "contacts to nitride semiconductors", "design": {"semiconductor": "AlGaN2", "face": "(0001)", "contact": "In"}, "name": "In on AlGaN₂(0001)", "semiconductor": "AlGaN2", "semiconductor_face": "(0001)", "contact": "In", "contact_structure": "body-centred tetragonal", "contact_space_group": "I4/mmm", "spin": "none, so any magnetic order is left out", "terminating_element": null, "segregated_element": null, "method": "Periodic cells of alternating semiconductor and contact, each with two interfaces and its own orientation of the contact, which takes the strain. The learned potential PET-MAD chose each cell's endings and arrangement. Our DFT code then relaxed all but the semiconductor's middle in r²SCAN (PAW, 480 eV). A barrier joins r²SCAN's Fermi level to the bulk's HSE06 band edges through the electrostatic potential in that middle, with spin–orbit coupling in the valence edge. It is the named face's, and the interface energy is the mean of that face's and the opposite one's. The interface energy is against the bulk semiconductor and the strained contact, whose strain energy is the learned potential's, at the chemical potentials given, which are in the middle of any range that is left free, and against the pure element for any added atoms. That with no reservoir has each cell at the potentials that favour it least, of those that the two crystals allow with the difference between the two mixed elements held as given. A relaxation has settled once its forces are under 0.12 eV/Å and the next step promises under 0.03 eV, or once they are under 0.35 eV/Å and two steps have gained under 0.03 eV.", "check_against_measurements": {"summary": "This method failed its comparison with measurements on such contacts. Against published electron barriers of 13 contacts on GaN and AlN, it was 1.16 eV off (root mean square), though studies of n-type and p-type layers differ by more than that among themselves. Within one study, the difference between two contacts was 1.00 eV off, which is worse than the 0.42 eV of predicting none. AlGaN₂, BN, most compounds and interface energies are unchecked. That comparison came before the search was made to favour stoichiometric faces, and a rerun of most of its cases was still worse than predicting none. The calculated gaps of GaN and AlN are 3.15 and 5.61 eV, against a measured 3.43 (Liu et al., MRS Proceedings) and 6.02 (Physical Review B 82, 075208, 2010). So these values are this method's, and aren't known to be a real contact's.", "properties": {}}, "notes": ["across this face the ordered alloy is a stack of pure planes, and each face is tried with only three of its four endings, so which parent compound's layer the contact meets, and a surplus of up to a plane, needn't be a preference", "on this polar face the barrier is rough, as the potential's slope in the semiconductor's middle is followed in a straight line to the face", "every interface is clean and at 0 K; the search lets the outer 3 to 4 Å of each crystal mix, which for a reactive metal can take up most or all of the contact, as that may be only 11 Å thick", "the search is short and can miss the lowest arrangement, and the barriers have no image lowering or band bending", "the k-mesh is shifted to leave out the zone's centre, so states at a band's very edge aren't sampled; a negative barrier means that the Fermi level lies in the band, and its size is rough", "VASP supplied the band edges' small steps from the k-mesh to the true extrema, and the spin–orbit shift", "the two mixed elements' chemical potentials differ as the energies of formation of AlN and GaN do, or as nearly as the contact allows", "in choosing the cells, any more or less N than a stoichiometric face has was priced at whichever end of the semiconductor's range of chemical potentials favours it least", "AlGaN₂ is an ordered crystal, which stands for the alloy with equal parts", "the search could add or remove outer atoms, so the element that meets the contact needn't be the one that usually ends this face"], "caution": "Some of these results are doubtful; see the notes after them.", "electron_barrier_eV": 1.53, "hole_barrier_eV": 2.66, "hse06_band_gap_eV": 4.18, "interface_energy_J_per_m2": 1.1, "interface_energy_with_no_reservoir_J_per_m2": 1.1, "values_are": "means over the cells", "cells_without_a_result": 0, "barrier_standard_error_eV": 0.16, "barrier_standard_error_is": "from these cells' scatter", "chemical_potentials_against_the_elements_eV": {"Al": -2.6, "Ga": -0.65, "N": -0.65, "In": 0.0}, "cells": [{"contact_face": "(103)", "contact_strains_percent": [-0.4, -3.0], "area_angstrom2": 68.5, "formula": "Al32Ga40In36N72", "electron_barrier_eV": 1.76, "hole_barrier_eV": 2.42, "interface_energy_J_per_m2": 1.03, "rough_electron_barrier_at_the_opposite_face_eV": 2.43, "k_mesh": [4, 4, 1], "largest_force_eV_per_angstrom": 0.065, "relaxation_settled": true, "thickest_mixed_layer_angstrom": 0.0, "contact_atoms": 36, "contact_atoms_over_3.6_angstrom_from_the_semiconductors": 20, "structure_from_the_learned_potential": {"lattice_angstrom": [[6.291, 0.0, 0.0], [0.0, 10.896, 0.0], [-4.801, -0.351, 36.944]], "species": ["In", "In", "In", "In", "In", "In", "In", "In", "In", "In", "In", "In", "N", "N", "N", "N", "N", "N", "N", "N", "Ga", "Ga", "Ga", "Ga", "Ga", "Ga", "Ga", "Ga", "N", "N", "N", "N", "N", "N", "N", "N", "Al", "Al", "Al", "Al", "Al", "Al", "Al", "Al", "N", "N", "N", "N", "N", "N", "N", "N", "Ga", "Ga", "Ga", "Ga", "Ga", "Ga", "Ga", "Ga", "N", "N", "N", "N", "N", "N", "N", "N", "Al", "Al", "Al", "Al", "Al", "Al", "Al", "Al", "N", "N", "N", "N", "N", "N", "N", "N", "Ga", "Ga", "Ga", "Ga", "Ga", "Ga", "Ga", "Ga", "N", "N", "N", "N", "N", "N", "N", "N", "Al", "Al", "Al", "Al", "Al", "Al", "Al", "Al", "N", "N", "N", "N", "N", "N", "N", "N", "Ga", "Ga", "Ga", "Ga", "Ga", "Ga", "Ga", "Ga", "N", "N", "N", "N", "N", "N", "N", "N", "Al", "Al", "Al", "Al", "Al", "Al", "Al", "Al", "N", "N", "N", "N", "N", "N", "N", "N", "Ga", "Ga", "Ga", "Ga", "Ga", "Ga", "Ga", "Ga", "In", "In", "In", "In", "In", "In", "In", "In", "In", "In", "In", "In", "In", "In", "In", "In", "In", "In", "In", "In", "In", "In", "In", "In"], "cartesian_positions_angstrom": [[3.211, 4.968, -16.872], [0.066, 4.962, -16.871], [6.276, -0.31, -15.824], [3.131, -0.322, -15.823], [4.718, 8.195, -12.681], [1.566, 8.195, -12.681], [3.147, 5.402, -12.72], [0.001, 5.404, -12.718], [0.002, 10.905, -12.718], [3.147, 10.905, -12.718], [4.723, 2.734, -12.753], [1.577, 2.734, -12.753], [4.717, 8.165, -10.479], [1.572, 8.166, -10.479], [3.144, 5.452, -10.491], [6.289, 5.452, -10.49], [6.29, 10.893, -10.499], [3.144, 10.893, -10.498], [1.572, 2.728, -10.52], [4.718, 2.727, -10.52], [6.29, 7.257, -9.839], [3.144, 7.257, -9.84], [4.718, 9.99, -9.85], [1.572, 9.99, -9.85], [1.572, 4.54, -9.858], [4.717, 4.539, -9.858], [6.291, 1.82, -9.87], [3.145, 1.82, -9.87], [6.291, 7.264, -7.886], [3.146, 7.264, -7.886], [4.718, 9.986, -7.893], [1.573, 9.986, -7.893], [4.718, 4.538, -7.897], [1.573, 4.538, -7.897], [6.291, 1.816, -7.905], [3.146, 1.816, -7.905], [4.718, 8.171, -7.313], [1.573, 8.171, -7.313], [3.146, 5.445, -7.319], [6.291, 5.446, -7.319], [3.146, 10.897, -7.322], [1.573, 2.724, -7.323], [6.291, 10.897, -7.322], [4.718, 2.724, -7.323], [-0.0, 0.002, -5.43], [3.144, 0.002, -5.43], [1.571, 2.724, -5.43], [-0.001, 5.448, -5.428], [4.717, 2.725, -5.43], [3.144, 5.449, -5.428], [1.571, 8.172, -5.425], [4.717, 8.174, -5.425], [4.717, 9.99, -4.76], [1.572, 9.989, -4.76], [-0.001, 1.817, -4.76], [4.717, 4.542, -4.76], [3.145, 1.817, -4.76], [1.572, 4.542, -4.76], [-0.001, 7.265, -4.759], [3.145, 7.266, -4.759], [4.718, 9.988, -2.798], [1.573, 9.988, -2.798], [0.0, 1.816, -2.798], [4.718, 4.54, -2.798], [3.145, 1.816, -2.798], [1.573, 4.54, -2.798], [0.0, 7.264, -2.798], [3.145, 7.264, -2.798], [0.0, 0.0, -2.226], [3.145, 0.0, -2.226], [1.573, 2.724, -2.226], [0.0, 5.448, -2.226], [4.718, 2.724, -2.226], [3.145, 5.448, -2.226], [1.573, 8.172, -2.226], [4.718, 8.172, -2.226], [0.0, 0.0, -0.334], [3.145, 0.0, -0.334], [1.573, 2.724, -0.334], [0.0, 5.448, -0.334], [4.718, 2.724, -0.334], [3.145, 5.448, -0.334], [1.573, 8.172, -0.334], [4.718, 8.172, -0.334], [4.718, 9.988, 0.334], [1.573, 9.988, 0.334], [0.0, 1.816, 0.334], [4.718, 4.54, 0.334], [3.145, 1.816, 0.334], [1.573, 4.54, 0.334], [0.0, 7.264, 0.334], [3.145, 7.264, 0.334], [4.718, 9.988, 2.3], [1.573, 9.988, 2.3], [0.0, 1.816, 2.3], [4.718, 4.54, 2.3], [3.145, 1.816, 2.3], [1.573, 4.54, 2.3], [0.0, 7.264, 2.3], [3.145, 7.264, 2.3], [0.0, 0.0, 2.872], [3.145, 0.0, 2.872], [1.573, 2.724, 2.872], [0.0, 5.448, 2.872], [4.718, 2.724, 2.872], [3.145, 5.448, 2.872], [1.573, 8.172, 2.872], [4.718, 8.172, 2.872], [-0.001, 0.003, 4.772], [3.144, 0.003, 4.772], [1.572, 2.729, 4.773], [-0.001, 5.448, 4.772], [4.717, 2.729, 4.773], [3.144, 5.447, 4.772], [1.572, 8.172, 4.772], [4.717, 8.172, 4.772], [4.718, 9.989, 5.415], [1.572, 9.989, 5.415], [-0.001, 1.822, 5.422], [4.718, 4.543, 5.43], [3.145, 1.822, 5.422], [1.572, 4.544, 5.43], [-0.0, 7.262, 5.422], [3.145, 7.261, 5.422], [0.001, 1.826, 7.399], [3.146, 1.825, 7.399], [1.573, 9.988, 7.39], [4.719, 9.989, 7.39], [4.719, 4.544, 7.409], [1.573, 4.544, 7.409], [6.291, 7.259, 7.398], [3.145, 7.259, 7.398], [0.0, 0.007, 7.931], [3.146, 0.007, 7.931], [4.719, 2.732, 7.964], [1.574, 2.732, 7.964], [4.718, 8.169, 7.938], [1.573, 8.169, 7.938], [3.146, 5.446, 7.972], [6.291, 5.446, 7.972], [6.29, 0.008, 9.838], [3.144, 0.008, 9.838], [4.717, 2.73, 9.88], [1.572, 2.73, 9.88], [4.717, 8.171, 9.848], [1.571, 8.171, 9.848], [6.29, 5.443, 9.889], [3.144, 5.444, 9.889], [4.716, 9.991, 10.465], [1.571, 9.991, 10.465], [-0.0, 1.813, 10.527], [3.145, 1.813, 10.527], [3.144, 7.271, 10.52], [6.289, 7.271, 10.52], [1.572, 4.542, 10.576], [4.717, 4.542, 10.576], [3.166, 1.885, 13.282], [0.02, 1.885, 13.282], [4.772, 9.984, 13.158], [1.627, 9.983, 13.158], [1.58, 4.528, 13.386], [4.725, 4.527, 13.383], [3.165, 7.173, 13.254], [0.02, 7.173, 13.254], [1.657, 11.545, 15.786], [-1.489, 11.544, 15.786], [3.169, 2.336, 17.988], [4.73, 8.306, 15.751], [0.023, 2.336, 17.988], [1.585, 8.307, 15.752], [1.576, 4.592, 16.368], [4.721, 4.59, 16.365], [3.092, 6.78, 18.162], [3.006, 9.928, 18.371], [-0.054, 6.78, 18.162], [-0.14, 9.927, 18.371], [1.469, 7.243, 21.517], [3.09, 2.068, 21.108], [-1.677, 7.231, 21.546], [-0.059, 2.07, 21.108]]}, "structure_relaxed_in_r2scan": {"lattice_angstrom": [[6.291, 0.0, 0.0], [0.0, 10.896, 0.0], [-4.819, -0.578, 36.641]], "species": ["In", "In", "In", "In", "In", "In", "In", "In", "In", "In", "In", "In", "N", "N", "N", "N", "N", "N", "N", "N", "Ga", "Ga", "Ga", "Ga", "Ga", "Ga", "Ga", "Ga", "N", "N", "N", "N", "N", "N", "N", "N", "Al", "Al", "Al", "Al", "Al", "Al", "Al", "Al", "N", "N", "N", "N", "N", "N", "N", "N", "Ga", "Ga", "Ga", "Ga", "Ga", "Ga", "Ga", "Ga", "N", "N", "N", "N", "N", "N", "N", "N", "Al", "Al", "Al", "Al", "Al", "Al", "Al", "Al", "N", "N", "N", "N", "N", "N", "N", "N", "Ga", "Ga", "Ga", "Ga", "Ga", "Ga", "Ga", "Ga", "N", "N", "N", "N", "N", "N", "N", "N", "Al", "Al", "Al", "Al", "Al", "Al", "Al", "Al", "N", "N", "N", "N", "N", "N", "N", "N", "Ga", "Ga", "Ga", "Ga", "Ga", "Ga", "Ga", "Ga", "N", "N", "N", "N", "N", "N", "N", "N", "Al", "Al", "Al", "Al", "Al", "Al", "Al", "Al", "N", "N", "N", "N", "N", "N", "N", "N", "Ga", "Ga", "Ga", "Ga", "Ga", "Ga", "Ga", "Ga", "In", "In", "In", "In", "In", "In", "In", "In", "In", "In", "In", "In", "In", "In", "In", "In", "In", "In", "In", "In", "In", "In", "In", "In"], "cartesian_positions_angstrom": [[3.201, 4.979, -16.702], [0.056, 4.976, -16.696], [6.307, -0.276, -15.833], [3.162, -0.286, -15.832], [4.717, 8.208, -12.65], [1.568, 8.208, -12.65], [3.149, 5.438, -12.754], [0.003, 5.44, -12.754], [0.0, 10.911, -12.698], [3.146, 10.911, -12.698], [4.717, 2.717, -12.742], [1.571, 2.717, -12.742], [4.718, 8.168, -10.463], [1.572, 8.168, -10.463], [3.144, 5.446, -10.511], [6.29, 5.446, -10.51], [6.29, 10.892, -10.48], [3.145, 10.892, -10.48], [1.572, 2.719, -10.512], [4.718, 2.719, -10.512], [6.29, 7.247, -9.846], [3.145, 7.247, -9.846], [4.718, 9.991, -9.84], [1.572, 9.991, -9.84], [1.572, 4.537, -9.875], [4.717, 4.537, -9.875], [6.29, 1.819, -9.865], [3.145, 1.819, -9.865], [6.29, 7.259, -7.878], [3.145, 7.259, -7.878], [4.718, 9.986, -7.875], [1.572, 9.986, -7.874], [4.718, 4.536, -7.896], [1.572, 4.536, -7.896], [6.29, 1.816, -7.89], [3.145, 1.816, -7.89], [4.718, 8.169, -7.315], [1.572, 8.169, -7.315], [3.145, 5.442, -7.324], [6.29, 5.442, -7.324], [3.145, 10.898, -7.317], [1.572, 2.724, -7.325], [6.29, 10.898, -7.317], [4.718, 2.724, -7.325], [-0.0, 0.001, -5.418], [3.145, 0.002, -5.418], [1.572, 2.724, -5.424], [-0.0, 5.446, -5.423], [4.718, 2.725, -5.424], [3.145, 5.446, -5.423], [1.572, 8.172, -5.418], [4.718, 8.172, -5.418], [4.718, 9.989, -4.763], [1.573, 9.989, -4.763], [-0.0, 1.818, -4.765], [4.718, 4.54, -4.765], [3.145, 1.818, -4.765], [1.573, 4.54, -4.765], [-0.0, 7.262, -4.764], [3.145, 7.262, -4.764], [4.718, 9.988, -2.798], [1.573, 9.988, -2.798], [0.0, 1.816, -2.798], [4.718, 4.54, -2.798], [3.145, 1.816, -2.798], [1.573, 4.54, -2.798], [0.0, 7.264, -2.798], [3.145, 7.264, -2.798], [0.0, 0.0, -2.226], [3.145, 0.0, -2.226], [1.573, 2.724, -2.226], [0.0, 5.448, -2.226], [4.718, 2.724, -2.226], [3.145, 5.448, -2.226], [1.573, 8.172, -2.226], [4.718, 8.172, -2.226], [0.0, 0.0, -0.334], [3.145, 0.0, -0.334], [1.573, 2.724, -0.334], [0.0, 5.448, -0.334], [4.718, 2.724, -0.334], [3.145, 5.448, -0.334], [1.573, 8.172, -0.334], [4.718, 8.172, -0.334], [4.718, 9.988, 0.334], [1.573, 9.988, 0.334], [0.0, 1.816, 0.334], [4.718, 4.54, 0.334], [3.145, 1.816, 0.334], [1.573, 4.54, 0.334], [0.0, 7.264, 0.334], [3.145, 7.264, 0.334], [4.718, 9.988, 2.3], [1.573, 9.988, 2.3], [0.0, 1.816, 2.3], [4.718, 4.54, 2.3], [3.145, 1.816, 2.3], [1.573, 4.54, 2.3], [0.0, 7.264, 2.3], [3.145, 7.264, 2.3], [0.0, 0.0, 2.872], [3.145, 0.0, 2.872], [1.573, 2.724, 2.872], [0.0, 5.448, 2.872], [4.718, 2.724, 2.872], [3.145, 5.448, 2.872], [1.573, 8.172, 2.872], [4.718, 8.172, 2.872], [0.001, 0.009, 4.768], [3.146, 0.009, 4.768], [1.574, 2.731, 4.769], [0.001, 5.452, 4.769], [4.719, 2.731, 4.769], [3.146, 5.452, 4.769], [1.574, 8.176, 4.768], [4.719, 8.176, 4.768], [4.719, 9.994, 5.423], [1.574, 9.994, 5.423], [0.001, 1.826, 5.431], [4.719, 4.547, 5.435], [3.147, 1.826, 5.431], [1.574, 4.547, 5.435], [0.001, 7.266, 5.429], [3.146, 7.266, 5.429], [0.003, 1.833, 7.397], [3.148, 1.833, 7.397], [1.575, 10.0, 7.384], [4.72, 10.0, 7.384], [4.72, 4.552, 7.399], [1.575, 4.552, 7.399], [6.293, 7.27, 7.393], [3.148, 7.27, 7.393], [0.002, 0.014, 7.956], [3.148, 0.014, 7.956], [4.721, 2.742, 7.978], [1.576, 2.742, 7.977], [4.72, 8.184, 7.954], [1.575, 8.184, 7.954], [3.148, 5.455, 7.985], [6.293, 5.455, 7.985], [6.294, 0.021, 9.847], [3.148, 0.021, 9.847], [4.723, 2.749, 9.88], [1.578, 2.749, 9.88], [4.721, 8.194, 9.849], [1.576, 8.195, 9.848], [6.294, 5.46, 9.882], [3.148, 5.46, 9.882], [4.72, 10.013, 10.536], [1.575, 10.013, 10.536], [0.005, 1.828, 10.534], [3.15, 1.828, 10.534], [3.148, 7.287, 10.52], [6.294, 7.287, 10.52], [1.575, 4.565, 10.62], [4.721, 4.565, 10.62], [3.149, 1.893, 13.292], [0.003, 1.893, 13.292], [4.722, 9.969, 13.195], [1.577, 9.969, 13.195], [1.57, 4.556, 13.348], [4.716, 4.556, 13.347], [3.144, 7.192, 13.24], [-0.0, 7.192, 13.24], [1.583, 11.571, 15.73], [-1.562, 11.569, 15.73], [3.137, 2.368, 17.865], [4.718, 8.18, 15.73], [-0.008, 2.368, 17.865], [1.572, 8.182, 15.731], [1.558, 4.627, 16.294], [4.704, 4.626, 16.292], [3.143, 6.712, 18.112], [3.041, 9.874, 18.15], [-0.002, 6.712, 18.112], [-0.105, 9.874, 18.15], [1.453, 7.042, 21.451], [3.09, 1.845, 20.917], [-1.692, 7.032, 21.465], [-0.059, 1.845, 20.917]]}}, {"contact_face": "(103)", "contact_strains_percent": [-0.4, -3.0], "area_angstrom2": 68.5, "formula": "Al32Ga40In36N72", "electron_barrier_eV": 1.86, "hole_barrier_eV": 2.33, "interface_energy_J_per_m2": 1.06, "rough_electron_barrier_at_the_opposite_face_eV": 2.42, "k_mesh": [4, 4, 1], "largest_force_eV_per_angstrom": 0.092, "relaxation_settled": true, "thickest_mixed_layer_angstrom": 0.0, "contact_atoms": 36, "contact_atoms_over_3.6_angstrom_from_the_semiconductors": 20, "structure_from_the_learned_potential": {"lattice_angstrom": [[6.291, 0.0, 0.0], [0.0, 10.896, 0.0], [-2.971, 0.403, 37.074]], "species": ["In", "In", "In", "In", "In", "In", "In", "In", "In", "In", "In", "In", "N", "N", "N", "N", "N", "N", "N", "N", "Ga", "Ga", "Ga", "Ga", "Ga", "Ga", "Ga", "Ga", "N", "N", "N", "N", "N", "N", "N", "N", "Al", "Al", "Al", "Al", "Al", "Al", "Al", "Al", "N", "N", "N", "N", "N", "N", "N", "N", "Ga", "Ga", "Ga", "Ga", "Ga", "Ga", "Ga", "Ga", "N", "N", "N", "N", "N", "N", "N", "N", "Al", "Al", "Al", "Al", "Al", "Al", "Al", "Al", "N", "N", "N", "N", "N", "N", "N", "N", "Ga", "Ga", "Ga", "Ga", "Ga", "Ga", "Ga", "Ga", "N", "N", "N", "N", "N", "N", "N", "N", "Al", "Al", "Al", "Al", "Al", "Al", "Al", "Al", "N", "N", "N", "N", "N", "N", "N", "N", "Ga", "Ga", "Ga", "Ga", "Ga", "Ga", "Ga", "Ga", "N", "N", "N", "N", "N", "N", "N", "N", "Al", "Al", "Al", "Al", "Al", "Al", "Al", "Al", "N", "N", "N", "N", "N", "N", "N", "N", "Ga", "Ga", "Ga", "Ga", "Ga", "Ga", "Ga", "Ga", "In", "In", "In", "In", "In", "In", "In", "In", "In", "In", "In", "In", "In", "In", "In", "In", "In", "In", "In", "In", "In", "In", "In", "In"], "cartesian_positions_angstrom": [[-0.042, 11.264, -15.904], [3.106, 11.327, -15.862], [6.326, 5.93, -16.93], [3.178, 5.935, -16.932], [1.575, 2.639, -12.676], [4.717, 2.644, -12.677], [-0.001, -0.034, -12.706], [3.146, -0.032, -12.714], [3.144, 5.504, -12.728], [-0.001, 5.502, -12.731], [1.571, 8.162, -12.746], [4.718, 8.162, -12.746], [1.57, 2.726, -10.48], [4.718, 2.726, -10.48], [6.289, 10.894, -10.481], [3.144, -0.001, -10.487], [6.29, 5.443, -10.5], [3.144, 5.443, -10.501], [4.717, 8.169, -10.511], [1.571, 8.169, -10.512], [6.29, 1.81, -9.836], [3.145, 1.811, -9.838], [4.717, 4.546, -9.852], [1.572, 4.547, -9.852], [1.572, 9.981, -9.853], [4.716, 9.981, -9.852], [3.145, 7.263, -9.861], [6.29, 7.263, -9.862], [6.291, 1.814, -7.883], [3.146, 1.814, -7.885], [4.719, 4.538, -7.893], [1.573, 9.984, -7.893], [1.572, 4.538, -7.893], [4.718, 9.984, -7.893], [3.146, 7.263, -7.899], [6.291, 7.263, -7.899], [1.573, 2.724, -7.311], [4.718, 2.724, -7.312], [3.145, 10.891, -7.316], [6.291, -0.006, -7.316], [6.291, 5.447, -7.32], [3.145, 5.446, -7.321], [1.572, 8.169, -7.32], [4.718, 8.169, -7.319], [-0.001, -0.002, -5.427], [3.144, -0.002, -5.426], [1.571, 2.723, -5.423], [-0.001, 5.448, -5.429], [4.717, 2.724, -5.423], [3.144, 5.448, -5.43], [1.572, 8.17, -5.429], [4.717, 8.171, -5.428], [4.717, 9.987, -4.759], [1.572, 9.986, -4.759], [-0.001, 1.815, -4.759], [4.717, 4.542, -4.76], [3.145, 1.815, -4.759], [1.572, 4.541, -4.76], [-0.001, 7.264, -4.76], [3.144, 7.263, -4.761], [4.718, 9.988, -2.798], [1.573, 9.988, -2.798], [0.0, 1.816, -2.798], [4.718, 4.54, -2.798], [3.145, 1.816, -2.798], [1.573, 4.54, -2.798], [0.0, 7.264, -2.798], [3.145, 7.264, -2.798], [0.0, 0.0, -2.226], [3.145, 0.0, -2.226], [1.573, 2.724, -2.226], [0.0, 5.448, -2.226], [4.718, 2.724, -2.226], [3.145, 5.448, -2.226], [1.573, 8.172, -2.226], [4.718, 8.172, -2.226], [0.0, 0.0, -0.334], [3.145, 0.0, -0.334], [1.573, 2.724, -0.334], [0.0, 5.448, -0.334], [4.718, 2.724, -0.334], [3.145, 5.448, -0.334], [1.573, 8.172, -0.334], [4.718, 8.172, -0.334], [4.718, 9.988, 0.334], [1.573, 9.988, 0.334], [0.0, 1.816, 0.334], [4.718, 4.54, 0.334], [3.145, 1.816, 0.334], [1.573, 4.54, 0.334], [0.0, 7.264, 0.334], [3.145, 7.264, 0.334], [4.718, 9.988, 2.3], [1.573, 9.988, 2.3], [0.0, 1.816, 2.3], [4.718, 4.54, 2.3], [3.145, 1.816, 2.3], [1.573, 4.54, 2.3], [0.0, 7.264, 2.3], [3.145, 7.264, 2.3], [0.0, 0.0, 2.872], [3.145, 0.0, 2.872], [1.573, 2.724, 2.872], [0.0, 5.448, 2.872], [4.718, 2.724, 2.872], [3.145, 5.448, 2.872], [1.573, 8.172, 2.872], [4.718, 8.172, 2.872], [-0.001, -0.002, 4.773], [3.145, -0.002, 4.774], [1.572, 2.724, 4.773], [-0.002, 5.453, 4.773], [4.717, 2.723, 4.772], [3.144, 5.452, 4.771], [1.572, 8.174, 4.773], [4.717, 8.173, 4.773], [4.718, 9.987, 5.426], [1.572, 9.988, 5.426], [-0.0, 1.815, 5.42], [4.716, 4.542, 5.418], [3.145, 1.815, 5.42], [1.573, 4.543, 5.418], [-0.0, 7.268, 5.427], [3.145, 7.267, 5.425], [6.29, 1.813, 7.398], [3.145, 1.811, 7.399], [4.719, 9.986, 7.404], [4.716, 4.542, 7.394], [1.572, 9.986, 7.403], [3.145, 7.264, 7.402], [1.574, 4.542, 7.396], [-0.0, 7.269, 7.407], [0.001, -0.004, 7.956], [3.146, -0.005, 7.955], [4.717, 2.726, 7.939], [1.573, 2.726, 7.938], [4.713, 8.172, 7.965], [1.577, 8.172, 7.964], [3.146, 5.452, 7.954], [6.289, 5.449, 7.941], [0.003, -0.006, 9.872], [4.719, 2.73, 9.85], [3.147, -0.004, 9.871], [1.571, 2.729, 9.85], [1.582, 8.173, 9.879], [4.711, 8.172, 9.882], [3.145, 5.454, 9.871], [6.288, 5.444, 9.846], [4.719, 9.989, 10.544], [1.575, 9.989, 10.545], [4.721, 4.542, 10.52], [1.568, 4.544, 10.504], [6.29, 1.822, 10.495], [3.146, 1.825, 10.49], [0.001, 7.256, 10.509], [3.145, 7.262, 10.571], [6.286, 1.698, 13.207], [3.135, 1.659, 13.198], [4.775, 9.878, 13.308], [1.633, 9.867, 13.313], [1.591, 4.526, 13.235], [4.686, 4.547, 13.248], [0.042, 7.266, 13.206], [3.202, 7.22, 13.402], [0.051, 8.187, 17.787], [4.668, 2.704, 15.662], [3.254, 9.1, 18.517], [1.54, 2.614, 15.689], [4.789, -0.477, 16.183], [1.613, -0.579, 16.211], [0.341, 5.858, 15.787], [3.419, 6.803, 16.402], [-1.366, 4.514, 18.083], [4.874, 1.463, 18.54], [1.811, 4.445, 18.169], [1.714, 1.382, 18.562], [0.189, 3.835, 21.772], [4.92, 8.893, 21.263], [3.337, 3.806, 21.782], [1.723, 8.893, 21.259]]}, "structure_relaxed_in_r2scan": {"lattice_angstrom": [[6.291, 0.0, 0.0], [0.0, 10.896, 0.0], [-2.993, 0.91, 36.815]], "species": ["In", "In", "In", "In", "In", "In", "In", "In", "In", "In", "In", "In", "N", "N", "N", "N", "N", "N", "N", "N", "Ga", "Ga", "Ga", "Ga", "Ga", "Ga", "Ga", "Ga", "N", "N", "N", "N", "N", "N", "N", "N", "Al", "Al", "Al", "Al", "Al", "Al", "Al", "Al", "N", "N", "N", "N", "N", "N", "N", "N", "Ga", "Ga", "Ga", "Ga", "Ga", "Ga", "Ga", "Ga", "N", "N", "N", "N", "N", "N", "N", "N", "Al", "Al", "Al", "Al", "Al", "Al", "Al", "Al", "N", "N", "N", "N", "N", "N", "N", "N", "Ga", "Ga", "Ga", "Ga", "Ga", "Ga", "Ga", "Ga", "N", "N", "N", "N", "N", "N", "N", "N", "Al", "Al", "Al", "Al", "Al", "Al", "Al", "Al", "N", "N", "N", "N", "N", "N", "N", "N", "Ga", "Ga", "Ga", "Ga", "Ga", "Ga", "Ga", "Ga", "N", "N", "N", "N", "N", "N", "N", "N", "Al", "Al", "Al", "Al", "Al", "Al", "Al", "Al", "N", "N", "N", "N", "N", "N", "N", "N", "Ga", "Ga", "Ga", "Ga", "Ga", "Ga", "Ga", "Ga", "In", "In", "In", "In", "In", "In", "In", "In", "In", "In", "In", "In", "In", "In", "In", "In", "In", "In", "In", "In", "In", "In", "In", "In"], "cartesian_positions_angstrom": [[-0.041, 11.537, -15.958], [3.116, 11.254, -15.95], [6.239, 5.939, -17.14], [3.122, 5.899, -16.48], [1.572, 2.674, -12.668], [4.732, 2.676, -12.662], [0.001, -0.017, -12.717], [3.146, -0.025, -12.706], [3.142, 5.476, -12.76], [0.001, 5.511, -12.738], [1.573, 8.2, -12.716], [4.707, 8.2, -12.716], [1.575, 2.729, -10.478], [4.719, 2.729, -10.473], [6.291, 10.9, -10.482], [3.145, 0.005, -10.476], [6.292, 5.45, -10.511], [3.147, 5.455, -10.508], [4.718, 8.178, -10.501], [1.572, 8.179, -10.498], [6.292, 1.814, -9.842], [3.146, 1.815, -9.841], [4.716, 4.556, -9.863], [1.576, 4.555, -9.864], [1.572, 9.992, -9.851], [4.719, 9.992, -9.852], [3.145, 7.266, -9.867], [6.291, 7.266, -9.867], [6.292, 1.818, -7.877], [3.146, 1.818, -7.876], [4.719, 4.544, -7.889], [1.573, 9.988, -7.88], [1.572, 4.544, -7.889], [4.718, 9.988, -7.881], [3.146, 7.267, -7.892], [6.291, 7.265, -7.893], [1.573, 2.73, -7.316], [4.719, 2.73, -7.317], [3.146, 10.896, -7.316], [6.291, -0.0, -7.316], [6.291, 5.451, -7.322], [3.146, 5.452, -7.324], [1.573, 8.172, -7.321], [4.718, 8.172, -7.321], [0.0, 0.003, -5.418], [3.146, 0.002, -5.418], [1.573, 2.727, -5.419], [0.0, 5.451, -5.422], [4.718, 2.728, -5.419], [3.146, 5.45, -5.423], [1.573, 8.173, -5.421], [4.718, 8.173, -5.421], [4.718, 9.989, -4.763], [1.573, 9.989, -4.763], [0.0, 1.819, -4.762], [4.718, 4.544, -4.764], [3.146, 1.818, -4.763], [1.573, 4.543, -4.763], [0.0, 7.266, -4.764], [3.146, 7.265, -4.764], [4.718, 9.988, -2.798], [1.573, 9.988, -2.798], [0.0, 1.816, -2.798], [4.718, 4.54, -2.798], [3.145, 1.816, -2.798], [1.573, 4.54, -2.798], [0.0, 7.264, -2.798], [3.145, 7.264, -2.798], [0.0, 0.0, -2.226], [3.145, 0.0, -2.226], [1.573, 2.724, -2.226], [0.0, 5.448, -2.226], [4.718, 2.724, -2.226], [3.145, 5.448, -2.226], [1.573, 8.172, -2.226], [4.718, 8.172, -2.226], [0.0, 0.0, -0.334], [3.145, 0.0, -0.334], [1.573, 2.724, -0.334], [0.0, 5.448, -0.334], [4.718, 2.724, -0.334], [3.145, 5.448, -0.334], [1.573, 8.172, -0.334], [4.718, 8.172, -0.334], [4.718, 9.988, 0.334], [1.573, 9.988, 0.334], [0.0, 1.816, 0.334], [4.718, 4.54, 0.334], [3.145, 1.816, 0.334], [1.573, 4.54, 0.334], [0.0, 7.264, 0.334], [3.145, 7.264, 0.334], [4.718, 9.988, 2.3], [1.573, 9.988, 2.3], [0.0, 1.816, 2.3], [4.718, 4.54, 2.3], [3.145, 1.816, 2.3], [1.573, 4.54, 2.3], [0.0, 7.264, 2.3], [3.145, 7.264, 2.3], [0.0, 0.0, 2.872], [3.145, 0.0, 2.872], [1.573, 2.724, 2.872], [0.0, 5.448, 2.872], [4.718, 2.724, 2.872], [3.145, 5.448, 2.872], [1.573, 8.172, 2.872], [4.718, 8.172, 2.872], [0.0, -0.008, 4.769], [3.146, -0.008, 4.769], [1.573, 2.717, 4.767], [-0.0, 5.443, 4.768], [4.718, 2.717, 4.767], [3.145, 5.444, 4.767], [1.573, 8.166, 4.768], [4.718, 8.166, 4.769], [4.719, 9.98, 5.434], [1.573, 9.98, 5.434], [0.0, 1.808, 5.428], [4.717, 4.533, 5.426], [3.146, 1.807, 5.429], [1.574, 4.534, 5.426], [0.0, 7.26, 5.431], [3.145, 7.259, 5.432], [6.291, 1.799, 7.391], [3.146, 1.798, 7.392], [4.719, 9.971, 7.398], [4.716, 4.524, 7.387], [1.573, 9.971, 7.398], [3.145, 7.25, 7.397], [1.575, 4.525, 7.388], [-0.0, 7.253, 7.394], [0.001, -0.016, 7.974], [3.146, -0.018, 7.973], [4.719, 2.708, 7.961], [1.573, 2.708, 7.961], [4.717, 8.156, 7.978], [1.572, 8.156, 7.979], [3.146, 5.435, 7.967], [6.29, 5.434, 7.954], [0.004, -0.019, 9.87], [4.72, 2.704, 9.855], [3.147, -0.021, 9.868], [1.574, 2.705, 9.855], [1.572, 8.149, 9.879], [4.717, 8.149, 9.878], [3.146, 5.433, 9.868], [6.29, 5.426, 9.838], [4.722, 9.97, 10.564], [1.574, 9.969, 10.565], [4.727, 4.518, 10.531], [1.564, 4.521, 10.53], [6.293, 1.8, 10.552], [3.147, 1.801, 10.541], [-0.002, 7.226, 10.568], [3.144, 7.245, 10.571], [6.307, 1.692, 13.261], [3.168, 1.663, 13.234], [4.718, 9.847, 13.249], [1.599, 9.868, 13.269], [1.661, 4.567, 13.207], [4.689, 4.586, 13.216], [0.019, 7.26, 13.28], [3.156, 7.202, 13.406], [-0.037, 7.7, 17.562], [4.714, 2.718, 15.621], [3.412, 9.586, 18.447], [1.625, 2.634, 15.621], [5.05, -0.722, 16.048], [1.682, -1.092, 16.125], [0.083, 5.416, 15.607], [3.274, 7.008, 16.425], [-1.412, 4.575, 18.322], [4.877, 1.402, 18.279], [1.653, 4.572, 18.232], [1.654, 1.265, 18.246], [0.185, 4.137, 21.629], [4.899, 9.461, 21.18], [3.324, 4.502, 21.676], [1.757, 9.461, 21.186]]}}, {"contact_face": "(101)", "contact_strains_percent": [5.5, -4.0], "area_angstrom2": 68.5, "formula": "Al32Ga40In42N72", "electron_barrier_eV": 1.3, "hole_barrier_eV": 2.89, "interface_energy_J_per_m2": 1.12, "rough_electron_barrier_at_the_opposite_face_eV": 2.35, "k_mesh": [4, 4, 1], "largest_force_eV_per_angstrom": 0.058, "relaxation_settled": true, "thickest_mixed_layer_angstrom": 0.0, "contact_atoms": 42, "contact_atoms_over_3.6_angstrom_from_the_semiconductors": 27, "structure_from_the_learned_potential": {"lattice_angstrom": [[-6.291, 0.0, 0.0], [3.145, -10.896, 0.0], [1.964, -2.541, 39.575]], "species": ["In", "In", "In", "In", "In", "In", "In", "In", "In", "In", "In", "In", "In", "In", "N", "N", "N", "N", "N", "N", "N", "N", "Ga", "Ga", "Ga", "Ga", "Ga", "Ga", "Ga", "Ga", "N", "N", "N", "N", "N", "N", "N", "N", "Al", "Al", "Al", "Al", "Al", "Al", "Al", "Al", "N", "N", "N", "N", "N", "N", "N", "N", "Ga", "Ga", "Ga", "Ga", "Ga", "Ga", "Ga", "Ga", "N", "N", "N", "N", "N", "N", "N", "N", "Al", "Al", "Al", "Al", "Al", "Al", "Al", "Al", "N", "N", "N", "N", "N", "N", "N", "N", "Ga", "Ga", "Ga", "Ga", "Ga", "Ga", "Ga", "Ga", "N", "N", "N", "N", "N", "N", "N", "N", "Al", "Al", "Al", "Al", "Al", "Al", "Al", "Al", "N", "N", "N", "N", "N", "N", "N", "N", "Ga", "Ga", "Ga", "Ga", "Ga", "Ga", "Ga", "Ga", "N", "N", "N", "N", "N", "N", "N", "N", "Al", "Al", "Al", "Al", "Al", "Al", "Al", "Al", "N", "N", "N", "N", "N", "N", "N", "N", "Ga", "Ga", "Ga", "Ga", "Ga", "Ga", "Ga", "Ga", "In", "In", "In", "In", "In", "In", "In", "In", "In", "In", "In", "In", "In", "In", "In", "In", "In", "In", "In", "In", "In", "In", "In", "In", "In", "In", "In", "In"], "cartesian_positions_angstrom": [[-3.158, -10.608, -15.78], [0.098, -6.073, -15.768], [0.056, -2.881, -15.616], [-3.077, -4.112, -15.561], [0.095, -9.258, -15.47], [-3.063, -7.406, -15.564], [-3.155, -0.065, -12.749], [-4.719, -2.714, -12.749], [-1.57, -2.708, -12.738], [-3.146, -10.882, -12.727], [-3.154, -5.459, -12.706], [-0.002, -5.457, -12.718], [-1.568, -8.172, -12.703], [1.578, -8.174, -12.694], [-0.002, -10.895, -10.514], [-4.72, -2.726, -10.513], [-1.574, -2.725, -10.507], [3.144, -10.895, -10.504], [-0.0, -5.451, -10.497], [-3.146, -5.451, -10.49], [-1.575, -8.172, -10.484], [1.572, -8.174, -10.48], [-4.718, -0.91, -9.865], [-1.575, -0.908, -9.863], [-0.0, -3.631, -9.862], [-3.147, -3.63, -9.86], [-0.002, -9.087, -9.852], [-1.571, -6.355, -9.848], [1.571, -6.355, -9.846], [-3.146, -9.084, -9.846], [-4.718, -0.909, -7.902], [-1.573, -0.909, -7.901], [0.0, -3.632, -7.899], [-3.146, -3.632, -7.898], [-0.0, -9.083, -7.892], [-1.572, -6.356, -7.89], [1.572, -6.356, -7.889], [-3.145, -9.082, -7.889], [-1.573, -2.724, -7.322], [-4.718, -2.724, -7.322], [0.0, -0.003, -7.32], [1.572, -8.174, -7.316], [-3.146, -0.002, -7.32], [-1.572, -8.173, -7.316], [-3.145, -5.447, -7.317], [0.0, -5.447, -7.316], [-1.574, -8.172, -5.426], [-3.146, -5.447, -5.427], [-4.719, -2.724, -5.43], [1.571, -8.172, -5.426], [-0.001, -5.447, -5.426], [-1.574, -2.724, -5.43], [-3.147, -0.001, -5.429], [-0.001, -0.001, -5.429], [-3.146, -9.08, -4.76], [1.572, -6.355, -4.759], [-0.001, -3.63, -4.76], [-0.001, -9.081, -4.759], [-1.574, -6.355, -4.759], [-3.146, -3.631, -4.76], [-4.719, -0.908, -4.76], [-1.574, -0.908, -4.76], [-3.145, -9.08, -2.798], [1.573, -6.356, -2.798], [0.0, -3.632, -2.798], [0.0, -9.08, -2.798], [-1.573, -6.356, -2.798], [-3.145, -3.632, -2.798], [-4.718, -0.908, -2.798], [-1.573, -0.908, -2.798], [-1.573, -8.172, -2.226], [-3.145, -5.448, -2.226], [-4.718, -2.724, -2.226], [1.573, -8.172, -2.226], [0.0, -5.448, -2.226], [-1.573, -2.724, -2.226], [-3.145, 0.0, -2.226], [0.0, 0.0, -2.226], [-1.573, -8.172, -0.334], [-3.145, -5.448, -0.334], [-4.718, -2.724, -0.334], [1.573, -8.172, -0.334], [0.0, -5.448, -0.334], [-1.573, -2.724, -0.334], [-3.145, 0.0, -0.334], [0.0, 0.0, -0.334], [-3.145, -9.08, 0.334], [1.573, -6.356, 0.334], [0.0, -3.632, 0.334], [0.0, -9.08, 0.334], [-1.573, -6.356, 0.334], [-3.145, -3.632, 0.334], [-4.718, -0.908, 0.334], [-1.573, -0.908, 0.334], [-3.145, -9.08, 2.3], [1.573, -6.356, 2.3], [0.0, -3.632, 2.3], [0.0, -9.08, 2.3], [-1.573, -6.356, 2.3], [-3.145, -3.632, 2.3], [-4.718, -0.908, 2.3], [-1.573, -0.908, 2.3], [-1.573, -8.172, 2.872], [-3.145, -5.448, 2.872], [-4.718, -2.724, 2.872], [1.573, -8.172, 2.872], [0.0, -5.448, 2.872], [-1.573, -2.724, 2.872], [-3.145, 0.0, 2.872], [0.0, 0.0, 2.872], [-1.574, -8.175, 4.774], [-3.146, -5.445, 4.782], [-4.717, -2.722, 4.781], [1.572, -8.174, 4.773], [-0.001, -5.45, 4.77], [-1.577, -2.723, 4.782], [-3.147, 0.002, 4.773], [-0.001, 0.003, 4.772], [-3.146, -9.079, 5.426], [1.569, -6.361, 5.417], [-0.001, -3.636, 5.41], [-0.0, -9.079, 5.425], [-1.57, -6.361, 5.417], [-3.147, -3.631, 5.425], [-4.72, -0.9, 5.419], [-1.573, -0.9, 5.419], [-0.001, -3.637, 7.388], [-1.566, -6.362, 7.395], [-4.721, -0.901, 7.397], [-1.57, -0.9, 7.397], [1.568, -6.362, 7.394], [0.001, -9.082, 7.405], [-3.146, -9.077, 7.406], [-3.146, -3.632, 7.452], [-4.746, -2.706, 7.927], [-3.145, -5.484, 7.923], [-1.546, -2.705, 7.925], [-0.0, -10.894, 7.958], [0.001, -5.452, 7.957], [1.571, -8.175, 7.961], [-1.57, -8.176, 7.959], [-3.145, -10.888, 7.964], [-4.749, -2.714, 9.864], [-1.548, -2.713, 9.861], [-0.0, -5.442, 9.864], [1.574, -8.167, 9.874], [-3.148, -0.002, 9.867], [3.144, -10.901, 9.877], [-1.576, -8.17, 9.869], [-3.145, -5.472, 9.857], [-3.147, -3.631, 10.143], [-0.002, -9.078, 10.532], [-3.146, -9.077, 10.543], [1.559, -6.36, 10.561], [-4.717, -0.89, 10.567], [-1.577, -0.889, 10.562], [-1.559, -6.364, 10.554], [-0.004, -3.651, 10.588], [-3.098, -9.17, 13.273], [-0.107, -3.699, 13.313], [0.059, -9.068, 13.262], [-4.672, -1.105, 13.281], [1.61, -6.24, 13.284], [-1.598, -1.038, 13.27], [-1.63, -6.344, 13.267], [-3.06, -2.36, 15.664], [-3.104, -5.37, 15.799], [-0.022, -6.976, 15.877], [-0.01, -0.704, 15.922], [-0.07, -10.145, 16.059], [0.21, -3.834, 16.219], [-3.201, -8.477, 16.161], [-4.621, -0.785, 18.638], [-1.578, -2.274, 18.56], [1.732, -3.854, 18.888], [-1.52, -5.382, 18.55], [1.645, -6.918, 18.619], [-1.411, -8.496, 18.665], [-1.458, 0.816, 18.653], [-2.869, -0.71, 21.364], [0.081, -2.295, 21.318], [-2.797, -3.856, 21.49], [0.123, -5.36, 21.355], [-2.92, -6.962, 21.293], [0.236, -8.481, 21.293], [0.302, 0.794, 21.258]]}, "structure_relaxed_in_r2scan": {"lattice_angstrom": [[-6.291, 0.0, 0.0], [3.145, -10.896, 0.0], [1.638, -2.802, 39.391]], "species": ["In", "In", "In", "In", "In", "In", "In", "In", "In", "In", "In", "In", "In", "In", "N", "N", "N", "N", "N", "N", "N", "N", "Ga", "Ga", "Ga", "Ga", "Ga", "Ga", "Ga", "Ga", "N", "N", "N", "N", "N", "N", "N", "N", "Al", "Al", "Al", "Al", "Al", "Al", "Al", "Al", "N", "N", "N", "N", "N", "N", "N", "N", "Ga", "Ga", "Ga", "Ga", "Ga", "Ga", "Ga", "Ga", "N", "N", "N", "N", "N", "N", "N", "N", "Al", "Al", "Al", "Al", "Al", "Al", "Al", "Al", "N", "N", "N", "N", "N", "N", "N", "N", "Ga", "Ga", "Ga", "Ga", "Ga", "Ga", "Ga", "Ga", "N", "N", "N", "N", "N", "N", "N", "N", "Al", "Al", "Al", "Al", "Al", "Al", "Al", "Al", "N", "N", "N", "N", "N", "N", "N", "N", "Ga", "Ga", "Ga", "Ga", "Ga", "Ga", "Ga", "Ga", "N", "N", "N", "N", "N", "N", "N", "N", "Al", "Al", "Al", "Al", "Al", "Al", "Al", "Al", "N", "N", "N", "N", "N", "N", "N", "N", "Ga", "Ga", "Ga", "Ga", "Ga", "Ga", "Ga", "Ga", "In", "In", "In", "In", "In", "In", "In", "In", "In", "In", "In", "In", "In", "In", "In", "In", "In", "In", "In", "In", "In", "In", "In", "In", "In", "In", "In", "In"], "cartesian_positions_angstrom": [[-3.575, -10.561, -15.938], [0.434, -5.789, -15.788], [-0.023, -2.74, -15.317], [-3.218, -3.855, -15.462], [0.18, -8.905, -15.297], [-2.867, -7.321, -15.382], [-3.16, -0.077, -12.717], [-4.684, -2.733, -12.702], [-1.611, -2.728, -12.73], [-3.127, -10.847, -12.765], [-3.142, -5.428, -12.67], [-0.02, -5.433, -12.714], [-1.56, -8.203, -12.717], [1.6, -8.15, -12.686], [-0.004, -10.9, -10.494], [-4.721, -2.729, -10.49], [-1.573, -2.73, -10.504], [3.14, -10.905, -10.521], [-0.0, -5.456, -10.484], [-3.146, -5.455, -10.464], [-1.576, -8.179, -10.501], [1.569, -8.176, -10.479], [-4.726, -0.908, -9.862], [-1.574, -0.911, -9.867], [-0.004, -3.639, -9.856], [-3.145, -3.633, -9.848], [-0.003, -9.089, -9.855], [-1.57, -6.363, -9.848], [1.567, -6.359, -9.841], [-3.148, -9.093, -9.86], [-4.721, -0.912, -7.89], [-1.573, -0.913, -7.892], [-0.002, -3.637, -7.885], [-3.145, -3.634, -7.882], [-0.002, -9.085, -7.886], [-1.572, -6.364, -7.88], [1.572, -6.361, -7.875], [-3.145, -9.087, -7.89], [-1.572, -2.726, -7.318], [-4.72, -2.727, -7.319], [-0.002, -0.005, -7.32], [1.572, -8.178, -7.319], [-3.146, -0.005, -7.323], [-1.574, -8.178, -7.316], [-3.145, -5.452, -7.317], [-0.001, -5.452, -7.315], [-1.574, -8.174, -5.419], [-3.145, -5.449, -5.419], [-4.719, -2.725, -5.421], [1.572, -8.175, -5.421], [-0.001, -5.449, -5.418], [-1.573, -2.725, -5.42], [-3.146, -0.002, -5.424], [-0.001, -0.002, -5.422], [-3.146, -9.082, -4.763], [1.573, -6.358, -4.764], [-0.0, -3.633, -4.763], [-0.0, -9.083, -4.764], [-1.573, -6.358, -4.763], [-3.146, -3.633, -4.764], [-4.719, -0.909, -4.764], [-1.574, -0.909, -4.764], [-3.145, -9.08, -2.798], [1.573, -6.356, -2.798], [0.0, -3.632, -2.798], [0.0, -9.08, -2.798], [-1.573, -6.356, -2.798], [-3.145, -3.632, -2.798], [-4.718, -0.908, -2.798], [-1.573, -0.908, -2.798], [-1.573, -8.172, -2.226], [-3.145, -5.448, -2.226], [-4.718, -2.724, -2.226], [1.573, -8.172, -2.226], [0.0, -5.448, -2.226], [-1.573, -2.724, -2.226], [-3.145, 0.0, -2.226], [0.0, 0.0, -2.226], [-1.573, -8.172, -0.334], [-3.145, -5.448, -0.334], [-4.718, -2.724, -0.334], [1.573, -8.172, -0.334], [0.0, -5.448, -0.334], [-1.573, -2.724, -0.334], [-3.145, 0.0, -0.334], [0.0, 0.0, -0.334], [-3.145, -9.08, 0.334], [1.573, -6.356, 0.334], [0.0, -3.632, 0.334], [0.0, -9.08, 0.334], [-1.573, -6.356, 0.334], [-3.145, -3.632, 0.334], [-4.718, -0.908, 0.334], [-1.573, -0.908, 0.334], [-3.145, -9.08, 2.3], [1.573, -6.356, 2.3], [0.0, -3.632, 2.3], [0.0, -9.08, 2.3], [-1.573, -6.356, 2.3], [-3.145, -3.632, 2.3], [-4.718, -0.908, 2.3], [-1.573, -0.908, 2.3], [-1.573, -8.172, 2.872], [-3.145, -5.448, 2.872], [-4.718, -2.724, 2.872], [1.573, -8.172, 2.872], [0.0, -5.448, 2.872], [-1.573, -2.724, 2.872], [-3.145, 0.0, 2.872], [0.0, 0.0, 2.872], [-1.569, -8.16, 4.769], [-3.142, -5.434, 4.778], [-4.712, -2.712, 4.775], [1.576, -8.16, 4.769], [0.003, -5.438, 4.768], [-1.572, -2.712, 4.776], [-3.141, 0.015, 4.77], [0.004, 0.015, 4.767], [-3.142, -9.063, 5.431], [1.573, -6.348, 5.427], [0.004, -3.624, 5.418], [0.004, -9.063, 5.432], [-1.566, -6.347, 5.428], [-3.142, -3.619, 5.433], [-4.715, -0.888, 5.421], [-1.566, -0.888, 5.423], [0.009, -3.612, 7.382], [-1.56, -6.335, 7.395], [-4.712, -0.875, 7.385], [-1.557, -0.875, 7.39], [1.574, -6.336, 7.392], [0.008, -9.051, 7.397], [-3.138, -9.048, 7.395], [-3.138, -3.607, 7.432], [-4.737, -2.678, 7.941], [-3.14, -5.457, 7.947], [-1.536, -2.681, 7.939], [0.009, -10.864, 7.964], [0.01, -5.424, 7.983], [1.581, -8.146, 7.983], [-1.565, -8.148, 7.98], [-3.131, -10.854, 7.973], [-4.73, -2.668, 9.858], [-1.53, -2.676, 9.856], [0.017, -5.403, 9.873], [1.593, -8.124, 9.879], [-3.126, 0.045, 9.848], [3.176, -10.846, 9.867], [-1.565, -8.127, 9.878], [-3.136, -5.432, 9.861], [-3.132, -3.59, 10.166], [0.018, -9.034, 10.558], [-3.132, -9.032, 10.586], [1.574, -6.315, 10.633], [-4.687, -0.843, 10.586], [-1.551, -0.842, 10.551], [-1.544, -6.314, 10.588], [0.021, -3.606, 10.629], [-3.148, -9.005, 13.414], [0.022, -3.635, 13.334], [-0.002, -8.973, 13.242], [-4.556, -0.98, 13.258], [1.547, -6.306, 13.357], [-1.485, -0.837, 13.175], [-1.635, -6.226, 13.279], [-2.802, -3.082, 14.736], [-3.089, -5.906, 15.911], [-0.404, -7.537, 15.869], [0.089, -1.244, 15.714], [0.108, -10.751, 15.872], [0.707, -4.187, 16.311], [-3.424, -9.063, 16.394], [-4.826, -0.846, 18.399], [-2.034, -2.389, 17.755], [1.965, -3.911, 19.372], [-1.342, -5.348, 18.46], [1.458, -6.961, 18.287], [-1.479, -8.645, 18.704], [-1.728, 0.654, 18.907], [-3.197, -0.89, 21.428], [-0.435, -2.261, 20.552], [-2.668, -3.938, 22.032], [0.031, -5.358, 21.408], [-3.056, -6.936, 20.849], [0.136, -8.511, 21.315], [0.312, 0.782, 21.254]]}}, {"contact_face": "(112)", "contact_strains_percent": [1.7, -5.2], "area_angstrom2": 60.0, "formula": "Al28Ga35In31N63", "electron_barrier_eV": 1.19, "hole_barrier_eV": 2.99, "interface_energy_J_per_m2": 1.18, "rough_electron_barrier_at_the_opposite_face_eV": 2.33, "k_mesh": [6, 2, 1], "largest_force_eV_per_angstrom": 0.082, "relaxation_settled": true, "thickest_mixed_layer_angstrom": 0.0, "contact_atoms": 31, "contact_atoms_over_3.6_angstrom_from_the_semiconductors": 20, "structure_from_the_learned_potential": {"lattice_angstrom": [[0.0, 5.448, 0.0], [-11.009, -2.724, 0.0], [-4.844, -1.089, 36.993]], "species": ["In", "In", "In", "In", "In", "In", "In", "N", "N", "N", "N", "N", "N", "N", "Ga", "Ga", "Ga", "Ga", "Ga", "Ga", "Ga", "N", "N", "N", "N", "N", "N", "N", "Al", "Al", "Al", "Al", "Al", "Al", "Al", "N", "N", "N", "N", "N", "N", "N", "Ga", "Ga", "Ga", "Ga", "Ga", "Ga", "Ga", "N", "N", "N", "N", "N", "N", "N", "Al", "Al", "Al", "Al", "Al", "Al", "Al", "N", "N", "N", "N", "N", "N", "N", "Ga", "Ga", "Ga", "Ga", "Ga", "Ga", "Ga", "N", "N", "N", "N", "N", "N", "N", "Al", "Al", "Al", "Al", "Al", "Al", "Al", "N", "N", "N", "N", "N", "N", "N", "Ga", "Ga", "Ga", "Ga", "Ga", "Ga", "Ga", "N", "N", "N", "N", "N", "N", "N", "Al", "Al", "Al", "Al", "Al", "Al", "Al", "N", "N", "N", "N", "N", "N", "Ga", "Ga", "Ga", "N", "Ga", "Ga", "Ga", "Ga", "In", "In", "In", "In", "In", "In", "In", "In", "In", "In", "In", "In", "In", "In", "In", "In", "In", "In", "In", "In", "In", "In", "In", "In"], "cartesian_positions_angstrom": [[-7.807, 2.7, -12.725], [-9.443, 0.074, -12.708], [-11.009, 2.729, -12.714], [-1.571, 2.634, -12.712], [-3.192, -0.006, -12.708], [-6.282, -0.02, -12.744], [-4.739, 2.748, -12.728], [-9.44, -0.003, -10.488], [-0.002, -0.001, -10.498], [-6.294, -0.001, -10.517], [-7.871, 2.723, -10.499], [-4.715, 2.723, -10.509], [-1.572, 2.724, -10.493], [-3.142, 0.0, -10.486], [-7.864, -0.909, -9.858], [-9.437, 1.816, -9.848], [-6.292, 1.814, -9.863], [-0.001, 1.815, -9.847], [-1.574, 4.538, -9.85], [-4.72, -0.907, -9.858], [-3.146, 1.816, -9.85], [-9.436, 1.815, -7.892], [-7.862, -0.908, -7.898], [-0.0, 1.814, -7.89], [-6.29, 1.814, -7.902], [-4.72, -0.909, -7.898], [-1.571, 4.539, -7.891], [-3.146, 1.816, -7.893], [-7.862, 2.724, -7.32], [-1.573, 2.724, -7.316], [-9.435, -0.002, -7.318], [-3.146, -0.001, -7.32], [-6.291, -0.0, -7.32], [0.0, -0.001, -7.314], [-4.719, 2.723, -7.32], [-9.437, 0.0, -5.427], [-6.292, 0.001, -5.429], [-7.864, 2.724, -5.429], [-3.147, 0.0, -5.429], [-4.72, 2.724, -5.429], [-0.001, -0.0, -5.425], [-1.574, 2.724, -5.426], [-11.01, -0.907, -4.759], [-7.864, -0.908, -4.76], [-9.436, 1.816, -4.76], [-4.719, -0.908, -4.76], [-6.292, 1.816, -4.76], [-1.574, 4.54, -4.759], [-3.147, 1.816, -4.76], [-11.009, -0.908, -2.798], [-7.864, -0.908, -2.798], [-9.436, 1.816, -2.798], [-4.718, -0.908, -2.798], [-6.291, 1.816, -2.798], [-1.573, 4.54, -2.798], [-3.145, 1.816, -2.798], [-9.436, 0.0, -2.226], [-6.291, 0.0, -2.226], [-7.864, 2.724, -2.226], [-3.145, 0.0, -2.226], [-4.718, 2.724, -2.226], [0.0, 0.0, -2.226], [-1.573, 2.724, -2.226], [-9.436, 0.0, -0.334], [-6.291, 0.0, -0.334], [-7.864, 2.724, -0.334], [-3.145, 0.0, -0.334], [-4.718, 2.724, -0.334], [0.0, 0.0, -0.334], [-1.573, 2.724, -0.334], [-11.009, -0.908, 0.334], [-7.864, -0.908, 0.334], [-9.436, 1.816, 0.334], [-4.718, -0.908, 0.334], [-6.291, 1.816, 0.334], [-1.573, 4.54, 0.334], [-3.145, 1.816, 0.334], [-11.009, -0.908, 2.3], [-7.864, -0.908, 2.3], [-9.436, 1.816, 2.3], [-4.718, -0.908, 2.3], [-6.291, 1.816, 2.3], [-1.573, 4.54, 2.3], [-3.145, 1.816, 2.3], [-9.436, 0.0, 2.872], [-6.291, 0.0, 2.872], [-7.864, 2.724, 2.872], [-3.145, 0.0, 2.872], [-4.718, 2.724, 2.872], [0.0, 0.0, 2.872], [-1.573, 2.724, 2.872], [-9.434, -0.001, 4.778], [-6.289, 0.0, 4.785], [-7.863, 2.724, 4.771], [-3.153, 0.001, 4.776], [-4.722, 2.73, 4.784], [0.001, 0.002, 4.778], [-1.574, 2.723, 4.778], [-11.006, -0.905, 5.414], [-7.862, -0.914, 5.419], [-9.43, 1.817, 5.412], [-4.719, -0.905, 5.432], [-6.296, 1.818, 5.422], [-1.578, 4.545, 5.403], [-3.15, 1.816, 5.411], [-7.861, -0.922, 7.401], [-1.581, 4.549, 7.38], [-6.298, 1.814, 7.407], [-3.15, 1.816, 7.394], [-9.427, 1.816, 7.392], [0.004, 1.822, 7.42], [-4.71, -0.904, 7.453], [0.001, 5.429, 7.906], [-9.412, 0.01, 7.931], [-7.865, 2.718, 7.982], [-1.59, 2.741, 7.909], [-6.311, 0.004, 7.946], [-4.723, 2.703, 7.945], [-3.123, 0.02, 7.959], [-0.017, 5.434, 9.813], [-9.418, 0.009, 9.861], [-7.87, 2.697, 9.908], [-1.584, 2.747, 9.816], [-6.32, -0.007, 9.869], [-4.715, 2.704, 9.866], [-4.724, -0.908, 10.262], [-9.458, 1.819, 10.597], [-0.005, 1.816, 10.201], [-3.125, 0.032, 9.923], [-6.292, 1.803, 10.611], [-7.875, -0.933, 10.599], [-1.556, 4.534, 10.602], [-3.134, 1.858, 10.617], [-7.974, -1.0, 13.278], [0.31, 4.591, 13.024], [-5.665, 1.365, 13.202], [-2.538, 3.123, 13.019], [0.129, 1.914, 14.408], [-8.212, 1.685, 14.876], [-2.68, 0.411, 14.352], [-5.197, 4.019, 14.509], [-0.113, 4.795, 16.284], [-8.239, -1.14, 16.504], [-2.805, 3.001, 16.366], [-5.473, 0.98, 16.487], [-8.39, 1.493, 18.092], [-5.598, 3.608, 18.088], [-0.146, 2.048, 17.836], [-2.896, 0.221, 18.086], [-5.968, 0.568, 20.064], [-3.37, 2.633, 20.071], [-8.764, -1.431, 19.87], [-0.548, 4.552, 19.764], [-3.22, -0.153, 21.648], [-0.556, 1.809, 21.268], [-6.229, 3.276, 21.631], [-8.905, 1.243, 21.376]]}, "structure_relaxed_in_r2scan": {"lattice_angstrom": [[0.0, 5.448, 0.0], [-11.009, -2.724, 0.0], [-4.61, -1.053, 36.859]], "species": ["In", "In", "In", "In", "In", "In", "In", "N", "N", "N", "N", "N", "N", "N", "Ga", "Ga", "Ga", "Ga", "Ga", "Ga", "Ga", "N", "N", "N", "N", "N", "N", "N", "Al", "Al", "Al", "Al", "Al", "Al", "Al", "N", "N", "N", "N", "N", "N", "N", "Ga", "Ga", "Ga", "Ga", "Ga", "Ga", "Ga", "N", "N", "N", "N", "N", "N", "N", "Al", "Al", "Al", "Al", "Al", "Al", "Al", "N", "N", "N", "N", "N", "N", "N", "Ga", "Ga", "Ga", "Ga", "Ga", "Ga", "Ga", "N", "N", "N", "N", "N", "N", "N", "Al", "Al", "Al", "Al", "Al", "Al", "Al", "N", "N", "N", "N", "N", "N", "N", "Ga", "Ga", "Ga", "Ga", "Ga", "Ga", "Ga", "N", "N", "N", "N", "N", "N", "N", "Al", "Al", "Al", "Al", "Al", "Al", "Al", "N", "N", "N", "N", "N", "N", "Ga", "Ga", "Ga", "N", "Ga", "Ga", "Ga", "Ga", "In", "In", "In", "In", "In", "In", "In", "In", "In", "In", "In", "In", "In", "In", "In", "In", "In", "In", "In", "In", "In", "In", "In", "In"], "cartesian_positions_angstrom": [[-7.767, 2.681, -12.726], [-9.462, 0.138, -12.698], [-11.005, 2.738, -12.671], [-1.574, 2.6, -12.696], [-3.219, 0.008, -12.726], [-6.284, -0.016, -12.73], [-4.723, 2.741, -12.724], [-9.434, -0.001, -10.483], [0.003, 0.001, -10.474], [-6.29, -0.002, -10.506], [-7.865, 2.725, -10.497], [-4.715, 2.722, -10.502], [-1.572, 2.724, -10.484], [-3.144, -0.003, -10.495], [-7.861, -0.91, -9.86], [-9.428, 1.816, -9.844], [-6.29, 1.815, -9.861], [0.003, 1.821, -9.842], [-1.578, 4.539, -9.852], [-4.717, -0.91, -9.859], [-3.146, 1.812, -9.854], [-9.434, 1.817, -7.878], [-7.862, -0.908, -7.886], [0.001, 1.817, -7.877], [-6.289, 1.814, -7.89], [-4.718, -0.909, -7.888], [-1.572, 4.539, -7.882], [-3.147, 1.816, -7.884], [-7.86, 2.725, -7.318], [-1.574, 2.724, -7.316], [-9.433, -0.0, -7.316], [-3.146, -0.001, -7.319], [-6.29, -0.001, -7.32], [-0.0, -0.0, -7.315], [-4.719, 2.724, -7.319], [-9.435, -0.0, -5.418], [-6.29, 0.0, -5.422], [-7.862, 2.724, -5.42], [-3.146, -0.0, -5.421], [-4.718, 2.724, -5.421], [0.0, -0.0, -5.418], [-1.573, 2.724, -5.419], [-11.009, -0.908, -4.763], [-7.862, -0.908, -4.763], [-9.435, 1.816, -4.763], [-4.718, -0.908, -4.763], [-6.29, 1.816, -4.763], [-1.573, 4.54, -4.763], [-3.146, 1.816, -4.763], [-11.009, -0.908, -2.798], [-7.864, -0.908, -2.798], [-9.436, 1.816, -2.798], [-4.718, -0.908, -2.798], [-6.291, 1.816, -2.798], [-1.573, 4.54, -2.798], [-3.145, 1.816, -2.798], [-9.436, 0.0, -2.226], [-6.291, 0.0, -2.226], [-7.864, 2.724, -2.226], [-3.145, 0.0, -2.226], [-4.718, 2.724, -2.226], [0.0, 0.0, -2.226], [-1.573, 2.724, -2.226], [-9.436, 0.0, -0.334], [-6.291, 0.0, -0.334], [-7.864, 2.724, -0.334], [-3.145, 0.0, -0.334], [-4.718, 2.724, -0.334], [0.0, 0.0, -0.334], [-1.573, 2.724, -0.334], [-11.009, -0.908, 0.334], [-7.864, -0.908, 0.334], [-9.436, 1.816, 0.334], [-4.718, -0.908, 0.334], [-6.291, 1.816, 0.334], [-1.573, 4.54, 0.334], [-3.145, 1.816, 0.334], [-11.009, -0.908, 2.3], [-7.864, -0.908, 2.3], [-9.436, 1.816, 2.3], [-4.718, -0.908, 2.3], [-6.291, 1.816, 2.3], [-1.573, 4.54, 2.3], [-3.145, 1.816, 2.3], [-9.436, 0.0, 2.872], [-6.291, 0.0, 2.872], [-7.864, 2.724, 2.872], [-3.145, 0.0, 2.872], [-4.718, 2.724, 2.872], [0.0, 0.0, 2.872], [-1.573, 2.724, 2.872], [-9.435, 0.001, 4.774], [-6.292, 0.004, 4.775], [-7.862, 2.724, 4.768], [-3.154, 0.006, 4.766], [-4.725, 2.73, 4.774], [-0.002, 0.003, 4.774], [-1.579, 2.725, 4.775], [-11.011, -0.902, 5.42], [-7.859, -0.912, 5.427], [-9.431, 1.821, 5.419], [-4.72, -0.904, 5.438], [-6.293, 1.819, 5.44], [-1.586, 4.549, 5.413], [-3.159, 1.817, 5.428], [-7.861, -0.918, 7.394], [-1.595, 4.557, 7.376], [-6.299, 1.821, 7.413], [-3.166, 1.825, 7.397], [-9.435, 1.822, 7.387], [-0.004, 1.827, 7.405], [-4.716, -0.897, 7.408], [-0.013, 5.433, 7.92], [-9.413, 0.012, 7.934], [-7.867, 2.722, 7.999], [-1.604, 2.748, 7.921], [-6.295, -0.002, 7.975], [-4.731, 2.74, 7.99], [-3.154, 0.019, 7.997], [-0.024, 5.44, 9.819], [-9.419, 0.01, 9.843], [-7.879, 2.701, 9.918], [-1.586, 2.76, 9.814], [-6.316, -0.02, 9.857], [-4.731, 2.757, 9.888], [-4.727, -0.874, 10.607], [-9.465, 1.813, 10.6], [-0.012, 1.826, 10.199], [-3.142, 0.04, 9.914], [-6.281, 1.796, 10.579], [-7.866, -0.921, 10.603], [-1.585, 4.55, 10.625], [-3.151, 1.864, 10.608], [-8.201, -0.896, 13.268], [0.298, 4.545, 12.996], [-5.403, 0.85, 12.995], [-2.659, 3.148, 12.993], [-0.082, 1.834, 14.29], [-8.016, 1.789, 14.688], [-2.76, 0.356, 14.657], [-5.348, 3.62, 14.446], [-0.033, 4.572, 16.089], [-8.187, -1.0, 16.401], [-2.805, 3.076, 16.453], [-5.49, 0.849, 16.374], [-8.415, 1.694, 17.97], [-5.584, 3.538, 18.049], [-0.076, 1.771, 17.668], [-3.0, 0.307, 18.185], [-5.801, 0.574, 20.072], [-3.335, 2.689, 20.242], [-8.485, -1.106, 19.77], [-0.663, 4.287, 19.572], [-3.035, -0.034, 21.696], [-0.274, 1.556, 21.087], [-6.157, 3.285, 21.646], [-9.007, 1.602, 21.129]]}}], "notes_on_the_results": {"notes": ["in cells 1 and 2 the thin contact has sheared, changed its structure or lost its order, as most atoms in its middle have left its crystal's sites, and the interface energy includes what that gained", "the learned potential has this contact's own cell up to 4% from r²SCAN's, so its choice of cells, and the strain energy that the interface energy rests on, are less sure"]}, "run_times": ["structure search with the learned potential PET-MAD, 5 runs (157 to 186 atoms): 704 to 974 s each on 16 vCPUs (AMD EPYC).", "r²SCAN relaxation in our DFT code, 4 runs (157 to 186 atoms): 267 to 518 s each on 16 vCPUs (AMD EPYC, Intel Xeon).", "r²SCAN single point in our DFT code (180 atoms): 1,383 s on 16 vCPUs (Intel Xeon).", "r²SCAN single point in our DFT code, 3 runs (157 to 186 atoms): 143 to 276 s each on 16 vCPUs (AMD EPYC, Intel Xeon)."]}